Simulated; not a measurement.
{"formula": "SrHf4(PO4)6", "space_group": "R-3", "property": "band gap", "method": {"name": "HSE06, without phonons or spin–orbit coupling, but for the values that name the coupling", "program": "dft"}, "notes": ["HSE06's band edges were sought on its k-mesh, at points where the ground state's bands lie at or near their edges, and where its own levels pointed to a narrower gap. So a place that symmetry doesn't fix is usually taken from those bands, and is only rough.", "The change that spin–orbit coupling makes to the gap is from HSE06 made self-consistent with it.", "Coordinates of k are in the reciprocal axes of the conventional cell."], "values": {"band_gap_eV": 7.06, "gap_type": "indirect, but nearly direct", "valence_top_at": "zone-boundary point k = (0, 0.5, 1)", "conduction_bottom_at": "near k = (0, 0, 0.9)", "least_direct_gap_eV": 7.08, "least_direct_gap_at": "Γ", "band_gap_with_spin_orbit_eV": 7.05, "least_direct_gap_with_spin_orbit_eV": 7.06}, "structure": {"cell": {"a": 8.682, "c": 23.375}, "sites": [["Sr", "3a", 0, 0, 0], ["Hf", "6c", 0, 0, 0.1493], ["Hf", "6c", 0, 0, 0.355], ["P", "18f", 0.007, 0.2901, 0.748], ["O", "18f", 0.0045, 0.1833, 0.0886], ["O", "18f", 0.0059, 0.8095, 0.1966], ["O", "18f", 0.0584, 0.2193, 0.4024], ["O", "18f", 0.0669, 0.219, 0.6979]], "relaxed_in": "r²SCAN", "starting_structure": "a guess, made by putting other elements into another crystal's structure, and relaxing or resizing it with learned potentials"}, "ground_state": {"method": "r²SCAN", "program": "dft", "energy_above_hull_meV_per_atom": 0, "band_gap_eV": 5.84, "band_gap_with_spin_orbit_eV": 5.82, "magnetic_order": "none"}, "notes_on_the_results": {"on_the_method": {"known_error": "In our tests on 19 crystals other than halides to which it gave over 6 eV, HSE06 missed the measured gap, mostly an edge of absorption, by 0.65 eV on average, and was usually too narrow."}}, "run_times": {"this_property": ["HSE06 single point with band energies, 2 runs (35 atoms): 18 s (2×2×2 k-mesh, bands at 1 k-point) and 47 s (16 k-points, bands at 3 k-points) on 16 vCPUs (AMD EPYC).", "HSE06+SOC single point with band energies (35 atoms, 2×2×2 k-mesh, bands at 1 k-point): 65 s on 32 vCPUs (AMD EPYC).", "Together these used 52 vCPU-minutes."]}}